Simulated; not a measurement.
{"subject": "A step of wet etching: the Si–O bond of Si(OH)₂F–OSi(OH)₃, attacked in water by water, with 1 further water molecule", "context": "The cluster is a free molecule that stands for one site of SiO₂, with no lattice to hold it. The etchant is met in rinses and every aqueous bath. Clusters and etchants are crossed systematically, so this needn't be a workable etch, and one step's rate isn't a film's etch rate.", "cluster_smiles": "O[Si](O)(O)[O:2][Si:1](O)(O)F", "etchant_smiles": "[OH2:3]", "numbered_atoms": "1 is the centre, 2 leaves it, and 3 or an atom like it attacks. Protons on N, O, S and halogens are free to move, so the names are of the starting forms.", "total_charge": 0, "method": {"search": "A learned potential (OrbMol-v2), with a correction for the solvent that we fitted to DFT, searched at random for the complexes, intermediates and saddles, with protons passing directly or by way of the other molecules. It kept only paths on which the named etchant breaks the named bond, though a water may bind the centre too, and which leave the cluster's other bonds whole. So an attack by another of the molecules, on another bond or on a capping group may be faster. Most of that search ran on a quicker network that we taught to copy the potential, which then refined the lowest. All structures are closed shells, so no path by way of radicals, or of the solid's own electrons and holes, was searched.", "structures_and_vibrations": "B3LYP-D4 in PySCF, in a C-PCM continuum of water with SMD's radii (but at least 2 Å for metals), then converged the lowest candidates, followed each saddle downhill to both its ends by relaxations in short steps, and gave the vibrations, by differences of its forces. Its basis is def2-SVP on H to F, and def2-TZVP on heavier atoms without the main groups' f functions, with diffuse functions on N, chalcogens and halogens. Every structure, vibration and energy here is from DFT or beyond. ", "energies": "Final energies are single points by PySCF, in the def2-TZVPD basis with density fitting, in SMD's continuum of water at 25 °C, with SMD18's radii for Br and I and at least 2 Å for each metal. Elements past Kr have def2's scalar-relativistic core potentials, and there is no other relativity, no spin–orbit coupling and no counterpoise correction. The second continuum is C-PCM, with 1.2 times the van der Waals radii (1.32 Å for H, and at least 2.4 Å for metals) and no surface tensions. The values in a vacuum are on the same structures. There most ions with two or more negative charges don't bind their last electrons, which only the basis holds in. CCSD(T) is a composite estimate of its basis limit in a vacuum, with ωB97M-V's solvation energy added: Hartree–Fock in quadruple zeta, MP2's correlation extrapolated from triple and quadruple zeta (both by PySCF), and Psi4's DLPNO-CCSD(T) less its local MP2 in triple zeta, with its normal cut-offs, but for a tight one on pairs and looser ones on triples. The bases are jun-cc-pV(n+d)Z for H, B to F and Al to Cl, cc-pwCVnZ for the d block, and aug-cc-pwCVnZ less its highest diffuse shell for the heavier p block, with core potentials from Cu on. The d block's outer cores and the heavier p block's d shells are correlated, and other cores are frozen. On 14 small reactions of ours, the local approximation was 0.014 eV (0.6% of their mean size) from canonical CCSD(T) on average, and at most 0.04 eV (3%), and bound every complex a little too weakly.", "charges_and_bond_orders": "Charges, Wiberg's bond orders (both in intrinsic atomic orbitals) and frontier levels are ωB97M-V's in SMD. Atoms are numbered by their lines in that point's own structure, and angles are in degrees.", "free_energies": "A free energy adds to each method's energy the zero-point and thermal terms of a rigid rotor and harmonic oscillator, with Grimme's free-rotor entropy for soft modes, at 1 mol/L. Each state is the lowest arrangement that was found for it, with no symmetry number or entropy of conformers, so values are for one bond. Changes of conformer and of hydrogen bonds, the moves of protons away from an intermediate's centre or within the reactants' and products' complexes, and a metal's uptake of water are all taken to be fast.", "barriers_and_rates": "The barrier is the largest rise in free energy along the path, from the separate reactants, their complex, or any intermediate that is reached before that rise's top. B3LYP-D4, with estimated thermal terms, judges which minima off the path are so reached. But where such a minimum seemed deep enough to raise the barrier, and its way in lay within about 30 kJ/mol of that top, ωB97M-V at 25 °C settles it for all methods. Every method's barrier is along the path that is lowest by ωB97M-V, which needn't be its own lowest. Rates are Eyring's, with no tunnelling or recrossing. The continuum is that of pure water at 25 °C at every temperature, which is a rough stand-in for a hot or concentrated bath, and its own entropy is counted in the energy. Bringing molecules together costs a gas's entropy here, so a barrier from the separate reactants probably grows too fast with temperature, by roughly 15 kJ/mol in 100 K, and these rates give no reliable activation energy."}, "known_errors": "These calculations missed their check against measurements, in every method. On 31 measured rates of molecules in water, ωB97M-V's barriers are 13 kJ/mol (17%) off on average, which is over a hundredfold in rate. It orders 49 of 53 clearly different pairs of molecules' rates rightly, but its differences are about as far off as the measured ones are large. Against 19 etch rates of Si, Ge and their compounds, each taken as one site's barrier, it's 27 kJ/mol (30%) off, and orders only 16 of 21 clear pairs rightly, so it doesn't predict selectivities. Its 22 activation energies are 30 kJ/mol (51%) too low on average. No molecule tested an oxidation, fluoride's attack on Si, or any bond of Si or Ge but Si–O, and nothing tested HfO₂, ZrO₂, a low-k film or any III–V compound but AlN. For Si–O bonds, ωB97M-V's barriers are 13 kJ/mol (19%) too high on average for four methylsiloxanes with H₃O⁺ and OH⁻, but 30 (30%) too low against six etch rates of silica. In our own tests, three new searches in place of the one, with an earlier and less thorough way of following them up, moved 102 barriers by 4 kJ/mol (6%) on average, 13 of them by over 10, and by at most 26. Converging and vibrating the structures again in a triple-zeta basis on every atom moved 21 smaller cases' barriers by 1.2 kJ/mol (1.4%) on average, and by at most 4. The forces leave out the grid's response. Adding it, on a finer grid, moved 34 structures' free energies by 0.3 kJ/mol on average (0.4% of a typical barrier), and by at most 3.", "separate_reactants": {"about": "The zero of every level is the cluster alone at 1 mol/L, and the etchant together with its waters at 27.7 mol/L, which is pure water's 55.3 shared among such clusters, each in the continuum.", "cluster": {"centre": "Si6", "centre's_charge": 2.04, "centre's_neighbours": [{"atoms": "Si6–O5", "group": "O(Si), which leaves", "length_ang": 1.609, "bond_order": 0.73, "charge": -1.03, "hydrogen_bonds_accepted": 0}, {"atoms": "Si6–O7", "group": "OH", "length_ang": 1.621, "bond_order": 0.78, "charge": -0.91, "hydrogen_bonds_accepted": 0, "angle_from_the_leaving_atom": 114}, {"atoms": "Si6–O8", "group": "OH", "length_ang": 1.618, "bond_order": 0.78, "charge": -0.91, "hydrogen_bonds_accepted": 0, "angle_from_the_leaving_atom": 109}, {"atoms": "Si6–F9", "group": "F", "length_ang": 1.608, "bond_order": 0.63, "charge": -0.58, "hydrogen_bonds_accepted": 0, "angle_from_the_leaving_atom": 106}], "highest_filled_eV": -11.588, "lowest_empty_eV": 0.46, "imaginary_modes_counted_as_real_per_cm": ["20i"]}, "etchant_with_its_waters": {"molecules": "2 H₂O", "highest_filled_eV": -11.431}}, "mechanism": "associative: the centre takes a new group, and the bond breaks afterwards", "lowest_path_found": [{"point": "the reactants' complex", "molecules": "Si₂H₅O₆F + 2 H₂O", "free_energy_at_25_C_kJ_per_mol": {"ωB97M-V": 3.8, "PBE0-D3(BJ)": -1.9, "r²SCAN-D4": -2.6, "LC-ωPBE-D3(BJ)": 6.5, "CCSD(T)": 6.1, "ωB97M-V in C-PCM": 4.1}, "energy_without_thermal_terms_by_ωB97M-V_kJ_per_mol": -53.8, "centre": "Si6", "centre's_charge": 2.01, "centre's_neighbours": [{"atoms": "Si6–O5", "group": "O(Si), which leaves", "length_ang": 1.619, "bond_order": 0.72, "charge": -1.03, "hydrogen_bonds_accepted": 0}, {"atoms": "Si6–O7", "group": "OH", "length_ang": 1.617, "bond_order": 0.79, "charge": -0.93, "hydrogen_bonds_accepted": 0, "angle_from_the_leaving_atom": 113}, {"atoms": "Si6–O8", "group": "OH", "length_ang": 1.619, "bond_order": 0.79, "charge": -0.94, "hydrogen_bonds_accepted": 0, "angle_from_the_leaving_atom": 112}, {"atoms": "Si6–F9", "group": "F", "length_ang": 1.609, "bond_order": 0.62, "charge": -0.59, "hydrogen_bonds_accepted": 0, "angle_from_the_leaving_atom": 107}]}, {"point": "saddle 1", "what": "Between the two ends of its descents, Si6–O10 forms.", "unstable_mode_per_cm": "160i", "that_mode_mostly_changes": ["Si6–O10"], "free_energy_at_25_C_kJ_per_mol": {"ωB97M-V": 39.1, "PBE0-D3(BJ)": 42.9, "r²SCAN-D4": 37.6, "LC-ωPBE-D3(BJ)": 45.3, "CCSD(T)": 46.6, "ωB97M-V in C-PCM": 38.4}, "energy_without_thermal_terms_by_ωB97M-V_kJ_per_mol": -19.9, "centre": "Si6", "centre's_charge": 1.97, "centre's_neighbours": [{"atoms": "Si6–O5", "group": "O(Si), which leaves", "length_ang": 1.626, "bond_order": 0.71, "charge": -1.02, "hydrogen_bonds_accepted": 0}, {"atoms": "Si6–O7", "group": "OH", "length_ang": 1.641, "bond_order": 0.75, "charge": -0.91, "hydrogen_bonds_accepted": 0, "angle_from_the_leaving_atom": 116}, {"atoms": "Si6–O8", "group": "OH", "length_ang": 1.642, "bond_order": 0.75, "charge": -0.91, "hydrogen_bonds_accepted": 0, "angle_from_the_leaving_atom": 116}, {"atoms": "Si6–F9", "group": "F", "length_ang": 1.649, "bond_order": 0.57, "charge": -0.62, "hydrogen_bonds_accepted": 0, "angle_from_the_leaving_atom": 99}, {"atoms": "Si6–O10", "group": "OH₂", "length_ang": 2.31, "bond_order": 0.19, "charge": -0.74, "hydrogen_bonds_accepted": 0, "angle_from_the_leaving_atom": 85}]}, {"point": "intermediate 1", "what": "an adduct", "molecules": "Si₂H₇O₇F + H₂O", "free_energy_at_25_C_kJ_per_mol": {"ωB97M-V": 34.2, "PBE0-D3(BJ)": 36.1, "r²SCAN-D4": 31.7, "LC-ωPBE-D3(BJ)": 36.8, "CCSD(T)": 41.6, "ωB97M-V in C-PCM": 37.4}, "energy_without_thermal_terms_by_ωB97M-V_kJ_per_mol": -23.9, "centre": "Si6", "centre's_charge": 1.95, "centre's_neighbours": [{"atoms": "Si6–O5", "group": "O(Si), which leaves", "length_ang": 1.641, "bond_order": 0.68, "charge": -1.03, "hydrogen_bonds_accepted": 0}, {"atoms": "Si6–O7", "group": "OH", "length_ang": 1.657, "bond_order": 0.73, "charge": -0.92, "hydrogen_bonds_accepted": 0, "angle_from_the_leaving_atom": 117}, {"atoms": "Si6–O8", "group": "OH", "length_ang": 1.657, "bond_order": 0.73, "charge": -0.92, "hydrogen_bonds_accepted": 0, "angle_from_the_leaving_atom": 117}, {"atoms": "Si6–F9", "group": "F", "length_ang": 1.685, "bond_order": 0.53, "charge": -0.64, "hydrogen_bonds_accepted": 0, "angle_from_the_leaving_atom": 95}, {"atoms": "Si6–O10", "group": "OH₂", "length_ang": 1.985, "bond_order": 0.33, "charge": -0.7, "hydrogen_bonds_accepted": 0, "angle_from_the_leaving_atom": 91}], "imaginary_modes_counted_as_real_per_cm": ["13i"]}, {"point": "saddle 2", "what": "Between the two ends of its descents, H17 moves from O10 to O11 and H20 moves from O11 to O5.", "unstable_mode_per_cm": "158i", "that_mode_mostly_changes": ["O5–H20", "O10–H17", "O11–H17"], "free_energy_at_25_C_kJ_per_mol": {"ωB97M-V": 76.3, "PBE0-D3(BJ)": 74.1, "r²SCAN-D4": 65.8, "LC-ωPBE-D3(BJ)": 76.3, "CCSD(T)": 87.7, "ωB97M-V in C-PCM": 79.5}, "energy_without_thermal_terms_by_ωB97M-V_kJ_per_mol": 12.6, "centre": "Si6", "centre's_charge": 1.92, "centre's_neighbours": [{"atoms": "Si6–O5", "group": "O(Si), which leaves", "length_ang": 1.765, "bond_order": 0.52, "charge": -1.04, "hydrogen_bonds_accepted": 1}, {"atoms": "Si6–O7", "group": "OH", "length_ang": 1.679, "bond_order": 0.69, "charge": -0.9, "hydrogen_bonds_accepted": 1, "angle_from_the_leaving_atom": 90}, {"atoms": "Si6–O8", "group": "OH", "length_ang": 1.678, "bond_order": 0.69, "charge": -0.9, "hydrogen_bonds_accepted": 1, "angle_from_the_leaving_atom": 90}, {"atoms": "Si6–F9", "group": "F", "length_ang": 1.722, "bond_order": 0.5, "charge": -0.65, "hydrogen_bonds_accepted": 0, "angle_from_the_leaving_atom": 176}, {"atoms": "Si6–O10", "group": "OH", "length_ang": 1.712, "bond_order": 0.61, "charge": -0.81, "hydrogen_bonds_accepted": 1, "angle_from_the_leaving_atom": 88}], "other_changing_bonds": [{"atoms": "O5–H20", "length_ang": 1.737, "bond_order": 0.1}, {"atoms": "O10–H17", "length_ang": 1.344, "bond_order": 0.29}, {"atoms": "O11–H17", "length_ang": 1.103, "bond_order": 0.53}]}, {"point": "intermediate 2", "what": "an adduct", "molecules": "Si₂H₇O₇F + H₂O", "free_energy_at_25_C_kJ_per_mol": {"ωB97M-V": 53.0, "PBE0-D3(BJ)": 54.7, "r²SCAN-D4": 48.5, "LC-ωPBE-D3(BJ)": 55.4, "CCSD(T)": 62.4, "ωB97M-V in C-PCM": 50.6}, "energy_without_thermal_terms_by_ωB97M-V_kJ_per_mol": -3.6, "centre": "Si6", "centre's_charge": 1.94, "centre's_neighbours": [{"atoms": "Si6–O5", "group": "OH(Si), which leaves", "length_ang": 1.942, "bond_order": 0.35, "charge": -0.86, "hydrogen_bonds_accepted": 0}, {"atoms": "Si6–O7", "group": "OH", "length_ang": 1.671, "bond_order": 0.69, "charge": -0.89, "hydrogen_bonds_accepted": 1, "angle_from_the_leaving_atom": 86}, {"atoms": "Si6–O8", "group": "OH", "length_ang": 1.665, "bond_order": 0.7, "charge": -0.9, "hydrogen_bonds_accepted": 1, "angle_from_the_leaving_atom": 85}, {"atoms": "Si6–F9", "group": "F", "length_ang": 1.689, "bond_order": 0.53, "charge": -0.64, "hydrogen_bonds_accepted": 0, "angle_from_the_leaving_atom": 180}, {"atoms": "Si6–O10", "group": "OH", "length_ang": 1.653, "bond_order": 0.73, "charge": -0.91, "hydrogen_bonds_accepted": 0, "angle_from_the_leaving_atom": 85}], "imaginary_modes_counted_as_real_per_cm": ["56i"]}, {"point": "saddle 3", "what": "Between the two ends of its descents, Si6–O5 breaks.", "unstable_mode_per_cm": "130i", "that_mode_mostly_changes": ["O5–Si6"], "free_energy_at_25_C_kJ_per_mol": {"ωB97M-V": 50.4, "PBE0-D3(BJ)": 54.2, "r²SCAN-D4": 48.8, "LC-ωPBE-D3(BJ)": 54.3, "CCSD(T)": 59.8, "ωB97M-V in C-PCM": 49.4}, "energy_without_thermal_terms_by_ωB97M-V_kJ_per_mol": -0.7, "note": "By ωB97M-V, with the thermal terms, it lies under a neighbouring minimum, and so is no barrier from that side.", "centre": "Si6", "centre's_charge": 1.96, "centre's_neighbours": [{"atoms": "Si6–O5", "group": "OH(Si), which leaves", "length_ang": 2.22, "bond_order": 0.21, "charge": -0.88, "hydrogen_bonds_accepted": 0}, {"atoms": "Si6–O7", "group": "OH", "length_ang": 1.641, "bond_order": 0.75, "charge": -0.91, "hydrogen_bonds_accepted": 0, "angle_from_the_leaving_atom": 84}, {"atoms": "Si6–O8", "group": "OH", "length_ang": 1.651, "bond_order": 0.71, "charge": -0.89, "hydrogen_bonds_accepted": 0, "angle_from_the_leaving_atom": 79}, {"atoms": "Si6–F9", "group": "F", "length_ang": 1.649, "bond_order": 0.57, "charge": -0.62, "hydrogen_bonds_accepted": 0, "angle_from_the_leaving_atom": 178}, {"atoms": "Si6–O10", "group": "OH", "length_ang": 1.644, "bond_order": 0.74, "charge": -0.92, "hydrogen_bonds_accepted": 0, "angle_from_the_leaving_atom": 81}]}, {"point": "the products' complex", "molecules": "SiH₄O₄ + SiH₃O₃F + H₂O", "free_energy_at_25_C_kJ_per_mol": {"ωB97M-V": 27.6, "PBE0-D3(BJ)": 20.7, "r²SCAN-D4": 19.4, "LC-ωPBE-D3(BJ)": 29.7, "CCSD(T)": 31.2, "ωB97M-V in C-PCM": 24.5}, "energy_without_thermal_terms_by_ωB97M-V_kJ_per_mol": -29.3, "centre": "Si6", "centre's_charge": 2.01, "centre's_neighbours": [{"atoms": "Si6–O5", "group": "OH(Si), which leaves", "length_ang": 3.552, "bond_order": 0, "charge": -0.89, "hydrogen_bonds_accepted": 1}, {"atoms": "Si6–O7", "group": "OH", "length_ang": 1.611, "bond_order": 0.81, "charge": -0.94, "hydrogen_bonds_accepted": 0}, {"atoms": "Si6–O8", "group": "OH", "length_ang": 1.643, "bond_order": 0.72, "charge": -0.89, "hydrogen_bonds_accepted": 1}, {"atoms": "Si6–F9", "group": "F", "length_ang": 1.605, "bond_order": 0.63, "charge": -0.59, "hydrogen_bonds_accepted": 0}, {"atoms": "Si6–O11", "group": "OH", "length_ang": 1.618, "bond_order": 0.78, "charge": -0.93, "hydrogen_bonds_accepted": 0}]}], "barrier": {"at_25_C_kJ_per_mol": {"ωB97M-V": 76.3, "PBE0-D3(BJ)": 75.9, "r²SCAN-D4": 68.4, "LC-ωPBE-D3(BJ)": 76.3, "CCSD(T)": 87.7, "ωB97M-V in C-PCM": 79.5}, "range_over_the_methods_kJ_per_mol": 19.3, "that_range_as_percent_of_ωB97M-V's_barrier": 25, "by_ωB97M-V_it_runs": "from the separate reactants to saddle 2", "its_parts_by_ωB97M-V_kJ_per_mol": {"energy_in_a_vacuum": 8.6, "the_continuum": 4.0, "zero_point_energy": 14.9, "thermal_enthalpy": -10.0, "minus_T_times_entropy": 58.8}, "the_same_rise_by_the_structures'_B3LYP-D4_kJ_per_mol": 80.9}, "rates": [{"celsius": 25, "barrier_by_ωB97M-V_kJ_per_mol": 76.3, "log10_of_the_rate_per_second_in_pure_water": {"ωB97M-V": -0.6, "PBE0-D3(BJ)": -0.5, "r²SCAN-D4": 0.8, "LC-ωPBE-D3(BJ)": -0.6, "CCSD(T)": -2.6, "ωB97M-V in C-PCM": -1.1}}, {"celsius": 80, "barrier_by_ωB97M-V_kJ_per_mol": 86.9, "log10_of_the_rate_per_second_in_pure_water": {"ωB97M-V": 0.0, "PBE0-D3(BJ)": 0.3, "r²SCAN-D4": 1.6, "LC-ωPBE-D3(BJ)": 0.0, "CCSD(T)": -1.7, "ωB97M-V in C-PCM": -0.5}}, {"celsius": 160, "barrier_by_ωB97M-V_kJ_per_mol": 102.4, "log10_of_the_rate_per_second_in_pure_water": {"ωB97M-V": 0.6, "PBE0-D3(BJ)": 0.9, "r²SCAN-D4": 1.9, "LC-ωPBE-D3(BJ)": 0.6, "CCSD(T)": -0.8, "ωB97M-V in C-PCM": 0.2}}], "another_path": {"mechanism": "associative: the centre takes a new group, and the bond breaks afterwards", "points": ["the reactants' complex", "saddle 1", "intermediate 1", {"point": "saddle 4", "what": "Between the two ends of its descents, Si6–O5 breaks, H18 moves from O10 to O5 and H19 moves from O11 to O10.", "unstable_mode_per_cm": "152i", "that_mode_mostly_changes": ["O5–H18", "O11–H19", "O10–H18"], "free_energy_at_25_C_kJ_per_mol": {"ωB97M-V": 81.5, "PBE0-D3(BJ)": 78.3, "r²SCAN-D4": 70.0, "LC-ωPBE-D3(BJ)": 80.9, "CCSD(T)": 92.6, "ωB97M-V in C-PCM": 85.6}, "energy_without_thermal_terms_by_ωB97M-V_kJ_per_mol": 20.3, "centre": "Si6", "centre's_charge": 1.92, "centre's_neighbours": [{"atoms": "Si6–O5", "group": "O(Si), which leaves", "length_ang": 1.852, "bond_order": 0.44, "charge": -0.97, "hydrogen_bonds_accepted": 1}, {"atoms": "Si6–O7", "group": "OH", "length_ang": 1.667, "bond_order": 0.71, "charge": -0.91, "hydrogen_bonds_accepted": 0, "angle_from_the_leaving_atom": 92}, {"atoms": "Si6–O8", "group": "OH", "length_ang": 1.68, "bond_order": 0.68, "charge": -0.89, "hydrogen_bonds_accepted": 1, "angle_from_the_leaving_atom": 88}, {"atoms": "Si6–F9", "group": "F", "length_ang": 1.707, "bond_order": 0.5, "charge": -0.65, "hydrogen_bonds_accepted": 0, "angle_from_the_leaving_atom": 178}, {"atoms": "Si6–O11", "group": "OH", "length_ang": 1.683, "bond_order": 0.67, "charge": -0.89, "hydrogen_bonds_accepted": 1, "angle_from_the_leaving_atom": 87}], "other_changing_bonds": [{"atoms": "O5–H18", "length_ang": 1.341, "bond_order": 0.29}, {"atoms": "O10–H18", "length_ang": 1.11, "bond_order": 0.52}, {"atoms": "O11–H19", "length_ang": 1.729, "bond_order": 0.1}]}, "the products' complex"], "barrier_at_25_C_kJ_per_mol": {"ωB97M-V": 81.5, "PBE0-D3(BJ)": 80.1, "r²SCAN-D4": 72.5, "LC-ωPBE-D3(BJ)": 80.9, "CCSD(T)": 92.6, "ωB97M-V in C-PCM": 85.6}}, "net_reaction": {"about": "That bond's reaction with the neutral reagent, between separate molecules in the continuum with no explicit water, each at 1 mol/L but for water, which is pure. Against eight measured equilibria, ωB97M-V's net reactions are 28 kJ/mol (109%) too favourable for the four in which HF replaces a borate's OH, and 6 (47%) off on average for the rest.", "smiles": "O + O[Si](O)(O)O[Si](O)(O)F >> O[Si](O)(O)F + O[Si](O)(O)O", "free_energy_at_25_C_kJ_per_mol": {"ωB97M-V": 1.9, "PBE0-D3(BJ)": 2.2, "r²SCAN-D4": 1.5, "LC-ωPBE-D3(BJ)": 3.6, "CCSD(T)": 3.9, "ωB97M-V in C-PCM": 2.9}, "energy_without_thermal_terms_by_ωB97M-V_kJ_per_mol": 19.5}, "other_saddles_or_held_points": {"about": "These are the structures' own B3LYP-D4 energies, with no thermal terms, above the reactants' complex. None is on the paths above.", "list": [{"between": ["intermediate 2", "an adduct"], "is_a_saddle": true, "energy_kJ_per_mol": 83.5, "changing_bonds_ang": ["O–H 1.39", "O–H 1.09"]}, {"between": ["intermediate 1", "an adduct"], "is_a_saddle": true, "energy_kJ_per_mol": 87.2, "changing_bonds_ang": ["O–H 1.60", "O–H 1.03"]}]}, "starts_in_the_search": 10785, "series": ["Si–OSi(OH)₃, with OH or F on the centre, in which what changes is the number of F groups on the centre", "M(OH)₂F–OM(OH)₃, in which what changes is the element M", "Si(OH)₂F–OSi(OH)₃ with each etchant"], "structures_ang": {"the separate cluster": ["O -1.373 -2.008 1.056", "Si -1.193 -0.834 -0.059", "O -0.459 -1.336 -1.431", "O -2.723 -0.322 -0.278", "O -0.245 0.373 0.488", "Si 1.176 1.127 0.499", "O 1.483 1.993 -0.837", "O 2.341 0.025 0.709", "F 1.125 2.130 1.755", "H -0.593 -2.498 1.358", "H -0.848 -2.066 -1.935", "H -2.898 0.391 -0.910", "H 0.929 2.752 -1.075", "H 3.277 0.275 0.660"], "the reactants' complex": ["O -2.681 0.453 -1.493", "Si -1.226 -0.131 -1.032", "O -1.207 -1.736 -1.298", "O -0.088 0.620 -1.918", "O -0.981 0.176 0.559", "Si 0.097 0.366 1.752", "O 0.743 1.848 1.789", "O 1.239 -0.780 1.715", "F -0.719 0.239 3.132", "O 1.169 2.756 -0.739", "O 0.668 -3.002 0.259", "H -3.483 0.041 -1.138", "H -0.540 -2.267 -0.801", "H 0.770 3.622 -0.926", "H 0.969 2.259 0.916", "H 1.058 -1.632 1.243", "H 0.324 -3.755 0.767", "H 2.099 2.842 -1.006", "H 0.350 1.429 -1.557", "H 1.437 -3.349 -0.222"], "saddle 1": ["O 0.987 2.091 0.120", "Si 0.099 1.401 -1.057", "O 0.472 2.129 -2.469", "O -1.518 1.550 -0.829", "O 0.367 -0.198 -1.127", "Si 0.017 -1.719 -0.670", "O 0.798 -2.279 0.661", "O -1.502 -2.248 -0.994", "F 0.849 -2.534 -1.838", "O -1.182 -0.729 1.038", "O 0.686 0.727 2.475", "H 0.959 1.666 1.012", "H 1.402 2.261 -2.706", "H -1.898 2.430 -0.689", "H 1.534 -2.884 0.481", "H -1.577 -2.816 -1.777", "H -1.770 -0.038 0.686", "H -0.582 -0.261 1.664", "H 1.450 0.207 2.773", "H 0.411 1.246 3.248"], "intermediate 1": ["O 0.955 2.116 0.122", "Si 0.085 1.454 -1.090", "O 0.610 2.120 -2.489", "O -1.520 1.764 -0.978", "O 0.228 -0.153 -1.110", "Si -0.078 -1.663 -0.545", "O 0.961 -2.266 0.597", "O -1.582 -2.294 -0.832", "F 0.661 -2.448 -1.839", "O -0.978 -0.909 1.056", "O 0.605 0.707 2.468", "H 0.895 1.691 1.009", "H 1.562 2.142 -2.666", "H -1.811 2.684 -0.890", "H 1.690 -2.783 0.226", "H -1.638 -2.821 -1.643", "H -1.818 -0.447 0.901", "H -0.424 -0.335 1.657", "H 1.391 0.264 2.827", "H 0.207 1.178 3.219"], "saddle 2": ["O 0.244 -2.727 0.425", "Si -0.788 -1.682 -0.308", "O -2.218 -1.538 0.490", "O -1.055 -2.345 -1.777", "O -0.097 -0.211 -0.392", "Si 0.338 0.852 0.948", "O -1.274 0.951 1.407", "O 1.307 -0.353 1.601", "F 0.804 1.960 2.181", "O 0.970 1.946 -0.206", "O 0.670 1.145 -2.456", "H 0.851 -2.252 1.027", "H -2.259 -0.694 0.988", "H -1.838 -2.066 -2.276", "H -1.434 1.475 2.205", "H 1.728 -0.121 2.442", "H 0.918 1.676 -1.522", "H 1.351 2.775 0.118", "H 1.491 0.868 -2.902", "H 0.291 0.341 -1.993"], "intermediate 2": ["O -2.054 1.742 -0.235", "Si -0.521 1.679 0.310", "O -0.396 1.629 1.932", "O 0.195 2.982 -0.340", "O 0.208 0.271 -0.230", "Si -0.177 -1.504 0.458", "O 0.515 -0.962 1.879", "O -1.771 -1.094 0.205", "F -0.517 -3.047 1.053", "O 0.778 -2.029 -0.785", "O 1.867 0.532 -2.152", "H -2.497 0.874 -0.202", "H -0.028 0.778 2.261", "H 1.049 3.281 0.007", "H 0.477 -1.598 2.609", "H -2.411 -1.747 0.526", "H 0.889 -2.990 -0.825", "H 1.978 -0.303 -2.636", "H 0.865 0.336 -1.021", "H 1.552 1.169 -2.814"], "saddle 3": ["O 1.300 -1.726 1.577", "Si 1.124 -1.293 0.010", "O 2.415 -0.520 -0.627", "O 1.031 -2.647 -0.892", "O -0.255 -0.395 -0.134", "Si -0.549 1.535 0.925", "O -1.791 0.744 1.647", "O 0.989 1.158 1.391", "F -0.736 2.956 1.739", "O -0.749 2.068 -0.618", "O -1.706 -0.624 -2.295", "H 1.282 -0.993 2.212", "H 2.570 0.377 -0.292", "H 0.383 -3.329 -0.658", "H -1.910 -0.179 1.380", "H 1.416 1.764 2.015", "H -0.988 3.003 -0.702", "H -0.798 -0.474 -0.981", "H -1.478 0.050 -2.955", "H -1.551 -1.472 -2.743"], "the products' complex": ["O 2.093 2.861 -0.338", "Si 1.159 1.530 -0.251", "O -0.298 1.920 -0.895", "O 1.914 0.299 -0.991", "O 0.837 1.036 1.284", "Si -0.280 -2.288 0.716", "O -1.838 -1.880 0.744", "O 0.415 -1.994 -0.743", "F -0.239 -3.862 1.023", "O -2.589 0.423 -0.305", "O 0.672 -1.622 1.843", "H 3.026 2.810 -0.081", "H -0.344 2.325 -1.775", "H 1.467 -0.579 -0.983", "H -2.130 -1.006 0.345", "H -0.091 -2.164 -1.554", "H -1.805 0.965 -0.549", "H -3.066 0.280 -1.137", "H 0.298 1.591 1.869", "H 0.800 -0.645 1.780"], "saddle 4": ["O 2.087 0.661 1.366", "Si 1.585 -0.597 0.454", "O 2.539 -0.913 -0.833", "O 1.555 -1.962 1.361", "O 0.128 -0.229 -0.200", "Si -1.324 0.716 0.456", "O -1.727 -0.532 1.485", "O -0.251 1.909 0.953", "F -2.659 1.616 1.021", "O -0.414 -0.784 -2.502", "O -1.924 0.728 -1.116", "H 1.408 1.378 1.376", "H 3.374 -1.388 -0.705", "H 1.331 -1.892 2.301", "H -1.211 -1.344 1.381", "H -0.669 2.638 1.435", "H 0.192 -0.375 -3.147", "H -0.030 -0.610 -1.476", "H -1.204 -0.178 -2.401", "H -2.787 1.158 -1.209"]}, "run_times": ["search by a learned potential (OrbMol-v2) plus a model of solvation, 2 runs (14 to 20 atoms): 110 to 1,328 s each on 16 vCPUs (Intel Xeon).", "convergence of saddles, with the descents to their ends, by B3LYP-D4 in C-PCM water, in PySCF, 6 runs (20 atoms): 366 to 1,483 s each on 8 vCPUs (AMD EPYC, Intel Xeon).", "relaxation of the lowest candidates by B3LYP-D4 in C-PCM water, in PySCF, 5 runs (14 to 20 atoms): 232 to 344 s each on 8 vCPUs (AMD EPYC, Intel Xeon).", "vibrations by B3LYP-D4 in C-PCM water, in PySCF, 9 runs (14 to 20 atoms): 184 to 495 s each on 16 vCPUs (AMD EPYC, Intel Xeon).", "def2-TZVPD single points in PySCF, in four functionals in SMD water, and in ωB97M-V also in C-PCM and a vacuum, 15 runs (3 to 20 atoms): 18 to 794 s each on 4 vCPUs (AMD EPYC, Intel Xeon).", "search by a learned potential (OrbMol-v2) plus a model of solvation, 4 runs (3 to 9 atoms): 10 to 208 s each on 4 vCPUs (AMD EPYC).", "relaxation of the lowest candidates by B3LYP-D4 in C-PCM water, in PySCF, 4 runs (3 to 9 atoms): 16 to 61 s each on 4 vCPUs (AMD EPYC).", "vibrations by B3LYP-D4 in C-PCM water, in PySCF, 4 runs (3 to 9 atoms): 7 to 67 s each on 4 vCPUs (AMD EPYC)."]}